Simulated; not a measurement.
{"formula": "TlCuRuCl6", "space_group": "P2_1", "property": "band gap", "method": {"name": "HSE06, without phonons or spin–orbit coupling", "program": "dft", "known_error": "In our tests on 44 magnetic insulators of 3d metals, HSE06 missed the measured gap, mostly an edge of absorption, by 0.7 eV on average, and was usually too wide."}, "notes": ["The least direct gap is taken within one spin.", "Spin–orbit coupling, which is left out, may narrow this gap.", "In our tests on 202 insulators with thallium, it took 0.15 eV off the gap in the median, and up to 1.0.", "An atomic sphere holds only a third to three quarters of a 4d or 5d ion's spin.", "Coordinates of k are in the reciprocal axes of the conventional cell.", "The remaining notes are on the crystal's structure and ground state.", "r²SCAN binds monovalent Cu in halides too weakly against divalent Cu and the metal, by 0.3 to 0.5 eV for each Cu atom in our tests against measurement. So it makes the real CuCl, CuBr and CuI unstable, and halides with less Cu too stable.", "The magnetic orders were compared without spin–orbit coupling, which is strong on Ru, and can change which is lowest.", "r²SCAN+rVV10 can choose the wrong magnetic order, or give one to a crystal that really has none."], "caution": "The crystal's structure or ground state is in some doubt; see the notes after the results.", "structure": {"cell": {"a": 6.63, "b": 10.085, "c": 6.654, "beta": 94.71}, "sites": [["Tl", "2a", 0.2368, 0, 0.0021], ["Cu", "2a", 0.2777, 0.692, 0.5317], ["Ru", "2a", 0.2106, 0.3506, 0.4402], ["Cl", "2a", 0.0212, 0.2343, 0.1884], ["Cl", "2a", 0.0952, 0.8723, 0.4034], ["Cl", "2a", 0.1614, 0.5559, 0.2638], ["Cl", "2a", 0.3222, 0.1751, 0.6379], ["Cl", "2a", 0.3702, 0.4946, 0.6936], ["Cl", "2a", 0.4996, 0.8176, 0.7382]], "relaxed_in": "r²SCAN+rVV10", "starting_structure": "a calculated one from the Alexandria database"}, "values": {"band_gap_eV": 1.41, "gap_type": "indirect", "valence_top_at": "zone-boundary point k = (0.5, 0, 0)", "conduction_bottom_at": "zone-boundary point k = (0.5, 0, −0.5)", "least_direct_gap_eV": 1.48, "least_direct_gap_at": "zone-boundary point k = (0.5, 0, −0.5)", "band_gap_with_spin_orbit_eV": null, "sizes_of_the_largest_moments_within_atomic_spheres_μB": {"Ru": 0.73, "Cu": 0.65}}, "ground_state": {"method": "r²SCAN+rVV10", "program": "dft", "energy_above_hull_meV_per_atom": 47, "band_gap_eV": 0.27, "band_gap_with_spin_orbit_eV": 0.25, "magnetic_order": "ferromagnetic"}, "notes_on_the_results": {"notes": ["Both edges belong to the minority spin.", "HSE06 with spin–orbit coupling isn't set up here for magnets. The change that the coupling makes in r²SCAN+rVV10 would leave a gap of 1.39 eV, but what it does to this partly filled shell there needn't hold in HSE06.", "The remaining notes are on the crystal's structure and ground state.", "The crystal's relaxation began in space group P312 with 9 atoms in the primitive cell, and didn't keep that symmetry."]}, "run_times": {"this_property": ["HSE06 single point with band energies, 2 runs (18 atoms, 18 k-points, spin-polarised): 2.8 min (bands at 5 k-points) and 3.4 min (bands at 10 k-points) on 16 vCPUs (Intel Xeon)."]}}